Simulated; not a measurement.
{"formula": "Sc4RhZn", "space_group": "F-43m", "property": "relaxed structure and formation energy", "method": {"name": "r²SCAN", "program": "dft", "known_error": "On alloys and other crystals with few anions or none in our tests, it missed measured formation enthalpies by 0.05 eV per atom and volumes by 1.5% on average. Its competing phases and elements may have used any of our builds. Put on one zero, their energies agreed within 0.13 meV per atom in nine of ten, but about one magnetic run in fifty ended in another state."}, "notes": ["A learned potential took the relaxation's first steps, and DFT finished it. No distortion of lower symmetry was looked for, except any that an order of spins or orbitals brings, so the crystal may be unstable against one.", "The hull is built from a list of measured and predicted phases of these elements, in the same method. Most of those were relaxed by a learned potential and then loosely by DFT, which in a few left the potential's cell as it was.", "In our tests the cohesive energies of 22 transition metals missed by 0.4 eV per atom on average, and a compound carries its elements' errors in proportion.", "The states at the Fermi level are averaged over about 0.1 eV.", "A label such as Sc1 counts that element's sites, in the structure's order.", "The formation energy is relative to hcp Sc (ferromagnetic in r²SCAN, unlike the real metal; the moments lower that metal by about 40 meV per Sc atom), fcc Rh and hcp Zn.", "Our list of phases has no other structure of this formula, so none was compared."], "values": {"formation_energy_eV_per_atom": -0.503, "energy_above_hull_meV_per_atom": 12, "cohesive_energy_eV_per_atom": 4.34, "band_gap_eV": 0.0, "states_at_fermi_level_per_eV_per_atom": 0.95, "unenhanced_sommerfeld_coefficient_mJ_per_K2_per_mol_of_atoms": 2.23, "density_g_per_cm3": 4.78, "volume_Å3_per_atom": 20.16, "magnetic_order": "none", "dimensions_of_bonding": 3, "is_polar": false, "nearest_neighbours_Å": {"Sc–Rh": 2.65, "Zn–Zn": 2.85, "Sc–Zn": 2.93}, "neighbours": {"Sc1": "3 Rh at 2.65 Å, 3 Zn at 2.93 Å and 6 Sc (3 at 3.20 and 3 at 3.25 Å) [icosahedron]", "Sc2": "2 Zn at 2.99 Å, 2 Rh at 3.20 Å and 10 Sc (2 at 3.20, 4 at 3.27 and 4 at 3.30 Å)", "Sc3": "2 Rh at 2.66 Å (158° apart), 2 Zn at 3.20 Å and 10 Sc (2 at 3.25, 4 at 3.30 and 4 at 3.34 Å)", "Rh": "9 Sc (3 at 2.65, 3 at 2.66 and 3 at 3.20 Å)", "Zn": "3 Zn at 2.85 Å and 9 Sc (3 at 2.93, 3 at 2.99 and 3 at 3.20 Å) [icosahedron]"}, "shortest_distances_of_other_pairs_Å": {"Rh–Rh": 3.59}, "lowest_mixture_of_other_formulas": [{"formula": "Sc2Zn", "space_group": "Pnma", "share_of_atoms": 0.453, "formation_energy_eV_per_atom": -0.295, "structure_is_from": "OQMD"}, {"formula": "Sc11Rh4", "space_group": "Fm-3m", "share_of_atoms": 0.391, "formation_energy_eV_per_atom": -0.601, "structure_is_by_analogy": true}, {"formula": "Sc5Rh4Zn", "space_group": "P4/mmm", "share_of_atoms": 0.156, "formation_energy_eV_per_atom": -0.94, "structure_is_from": "OQMD"}], "energy_above_that_mixture_meV_per_atom": 12}, "structure": {"cell": {"a": 12.462}, "sites": [["Sc", "16e", 0.1105, 0.1105, 0.1105], ["Sc", "24f", 0.3144, 0, 0], ["Sc", "24g", 0.5603, 0.25, 0.25], ["Rh", "16e", 0.8983, 0.8983, 0.8983], ["Zn", "16e", 0.3308, 0.3308, 0.3308]], "relaxed_in": "r²SCAN", "before_relaxation": {"source": "a calculated one from the Alexandria database", "space_group": "F-43m", "cell": {"a": 12.493}, "sites": [["Sc", "16e", 0.1116, 0.1116, 0.1116], ["Sc", "24f", 0.3145, 0, 0], ["Sc", "24g", 0.5611, 0.25, 0.25], ["Rh", "16e", 0.8989, 0.8989, 0.8989], ["Zn", "16e", 0.3318, 0.3318, 0.3318]]}}, "notes_on_the_results": {"notes": ["The relaxed crystal is itself among the listed phases, one from Alexandria.", "No lower state came from starting with parallel or opposed spins."]}, "run_times": {"relaxation_and_ground_state": ["The learned potential PET-MAD, first guess at the structure, which DFT may not use (24 atoms): 12 s on 4 vCPUs (AMD EPYC).", "r²SCAN single point, 3 runs (24 atoms): from 15 s (128 k-points, light settings) to 48 s (3×3×3 k-mesh, spin-polarised) on 4 vCPUs, summing to 1.8 min.", "r²SCAN single point, 21 runs: from 14 s (24 atoms, 6×6×6 k-mesh) to 2.7 min (48 atoms, 64 k-points, spin-polarised, light settings) on 16 vCPUs, summing to 15 min.", "r²SCAN relaxation (24 atoms, 5×5×5 k-mesh, 6 steps): 22 s on 16 vCPUs (AMD EPYC).", "r²SCAN single point with band energies (24 atoms, 5×5×5 k-mesh, bands at 32 k-points): 16 s on 16 vCPUs (AMD EPYC).", "Together these used 4.3 vCPU-hours."]}}